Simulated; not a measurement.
{"formula": "Tl2MnSiS4", "space_group": "P-1", "property": "band gap", "method": {"name": "HSE06, without phonons or spin–orbit coupling, but for the values that name the coupling", "program": "dft", "known_error": "In our tests on 44 magnetic insulators of 3d metals, HSE06 missed the measured gap, mostly an edge of absorption, by 0.7 eV on average, and was usually too wide."}, "notes": ["Whether the gap is direct is judged in the zone of the magnetic cell, which is twice as large as the crystal's primitive cell and folds its bands.", "Excitations within a partly filled d shell can absorb light far below this gap.", "That is with the moments along c, and is only an estimate, since a magnet's band edges may be other states in the two methods.", "The remaining notes are on the crystal's structure and ground state.", "r²SCAN+rVV10 can choose the wrong magnetic order, or give one to a crystal that really has none."], "caution": "The crystal's structure or ground state is in some doubt; see the notes after the results.", "structure": {"cell": {"a": 5.916, "b": 7.028, "c": 11.106, "alpha": 77.24, "beta": 74.56, "gamma": 65.11}, "sites": [["Tl", "2i", 0.0832, 0.2125, 0.3935], ["Tl", "2i", 0.3109, 0.7121, 0.8937], ["Mn", "2i", 0.4266, 0.249, 0.7497], ["Si", "2i", 0.0744, 0.7504, 0.25], ["S", "2i", 0.006, 0.5531, 0.1548], ["S", "2i", 0.2581, 0.9383, 0.1197], ["S", "2i", 0.2861, 0.0518, 0.6545], ["S", "2i", 0.316, 0.5623, 0.3802]], "relaxed_in": "r²SCAN+rVV10", "starting_structure": "a calculated one from the Alexandria database"}, "values": {"band_gap_eV": 2.88, "gap_type": "indirect, but nearly direct", "least_direct_gap_eV": 2.9, "band_gap_with_spin_orbit_eV": 2.61}, "ground_state": {"method": "r²SCAN+rVV10", "program": "dft", "energy_above_hull_meV_per_atom": 25, "band_gap_eV": 2.18, "band_gap_with_spin_orbit_eV": 1.91, "magnetic_order": "antiferromagnetic"}, "notes_on_the_results": {"notes": ["The gap with spin–orbit coupling is HSE06's, less the 0.27 eV that the coupling takes from the gap in r²SCAN+rVV10 on this structure.", "The remaining notes are on the crystal's structure and ground state.", "The crystal's structure is within 0.1 Å of space group C2/c.", "The crystal's relaxation began in space group Fddd with 16 atoms in the primitive cell, and didn't keep that symmetry.", "The ground state's band edges weren't searched for again with spin–orbit coupling, so its gap with that may be too wide."]}, "run_times": {"this_property": ["HSE06 single point with band energies (32 atoms, 12 k-points, bands at 10 k-points, spin-polarised): 5.2 min on 32 vCPUs (Intel Xeon).", "PBEsol+U single point (32 atoms, 4 k-points, spin-polarised): 19 s on 4 vCPUs (Intel Xeon).", "PBEsol+U single point (32 atoms, 4 k-points, spin-polarised): 9 s on 16 vCPUs (Intel Xeon).", "HSE06 single point with band energies, 2 runs (32 atoms, 12 k-points, bands at 10 k-points, spin-polarised): 16 to 36 min each on 32 vCPUs (Intel Xeon).", "PBEsol+U search for the lowest filling of the orbitals (32 atoms, 4 k-points, spin-polarised, light settings): 20 s on 4 vCPUs (Intel Xeon).", "Together these used 31 vCPU-hours."]}}